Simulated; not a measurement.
{"formula": "MgZnIn2F6", "space_group": "Fm-3m", "property": "Bader charges", "method": {"name": "r²SCAN, with Bader's analysis of the density", "program": "our DFT code", "known_error": "In our tests on over 100 crystals, our DFT code's and VASP's mean charges of an element differed by 0.01 e in the median, and by about 0.3 e at most, in perchlorates, where our DFT code's match a calculation with all the electrons."}, "notes": ["A Bader charge is not an oxidation state: in a salt it's usually smaller, and in an alloy it also counts how the atoms share the space.", "Our own script averages the atoms' charges, and gives any maximum of the density on a bond between two like atoms of a non-metal or metalloid to those atoms.", "The remaining notes are on the crystal's structure and ground state.", "The gap of a halide in r²SCAN is typically 25 to 35% too narrow, by our tests."], "structure": {"cell": {"a": 8.188}, "sites": [["Mg", "4a", 0, 0, 0], ["Zn", "4b", 0.5, 0.5, 0.5], ["In", "8c", 0.25, 0.25, 0.25], ["F", "24e", 0.2475, 0, 0]], "relaxed_in": "r²SCAN", "starting_structure": "a calculated one from the Alexandria database"}, "values": {"mean_charges_e": {"Mg": 1.8, "Zn": 1.52, "In": 0.95, "F": -0.87}, "mean_basin_volumes_Å3": {"Mg": 4.6, "Zn": 8.6, "In": 22.5, "F": 13.2}}, "ground_state": {"method": "r²SCAN", "program": "our DFT code", "energy_above_hull_meV_per_atom": 83, "magnetic_order": "none"}, "run_times": {"this_property": ["Our DFT code, r²SCAN single point with Bader charges (10 atoms, 7×7×7 k-mesh): 7 s on 4 vCPUs (AMD EPYC)."]}}